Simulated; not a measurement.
{"formula": "Bi2Se3", "space_group": "P2_1/m", "property": "relaxed structure and formation energy", "method": {"name": "r²SCAN+rVV10", "program": "dft", "known_error": "On compounds with a large volume per atom in our tests, it missed measured formation enthalpies by 0.06 eV per atom and volumes by 1.7% on average. Its competing phases and elements may have used any of our builds. Put on one zero, their energies agreed within 0.13 meV per atom in nine of ten, but about one magnetic run in fifty ended in another state."}, "notes": ["A learned potential took the relaxation's first steps, and DFT finished it. No distortion of lower symmetry was looked for, except any that an order of spins or orbitals brings, so the crystal may be unstable against one.", "The values with spin–orbit coupling rest on a further run, with no atom moved. All the others leave it out. In our tests on four compounds of Pb, formation energies lay 0.12 eV per atom below measured enthalpies on average without the coupling, and 0.03 below with it.", "The hull is built from a list of measured and predicted phases of these elements, in the same method. Most of those were relaxed by a learned potential and then loosely by DFT, which in a few left the potential's cell as it was.", "Without spin–orbit coupling, which lowers free atoms of Tl, Pb, Bi and Po, the cohesive energy is too high.", "A label such as Bi1 counts that element's sites, in the structure's order.", "The formation energy is relative to rhombohedral Bi and trigonal Se.", "Its two gaps alone don't show whether spin–orbit coupling has inverted the bands.", "Without spin–orbit coupling, the gap in r²SCAN+rVV10 of a compound of Pb, Bi or Po can be far wider than the real one, as it is in PbTe and Bi₂Te₃.", "With spin–orbit coupling a gap in r²SCAN+rVV10 is usually too narrow, unless the bands are inverted, so it needn't be nearer the real one than the gap without."], "values": {"formation_energy_eV_per_atom": -0.402, "energy_above_hull_meV_per_atom": 36, "cohesive_energy_eV_per_atom": 3.04, "band_gap_eV": 0.93, "gap_is_direct": false, "least_direct_gap_eV": 1.02, "density_g_per_cm3": 7.06, "volume_Å3_per_atom": 30.79, "magnetic_order": "none", "formation_energy_with_spin_orbit_eV_per_atom": -0.294, "band_gap_with_spin_orbit_eV": 0.45, "least_direct_gap_with_spin_orbit_eV": 0.5, "dimensions_of_bonding": 3, "is_polar": false, "nearest_neighbours_Å": {"Bi–Se": 2.8}, "neighbours": {"Bi1": "6 Se at 2.80 to 3.16 Å [BiSe₆ octahedron, uneven bonds, angles 81 to 96°]", "Bi2": "6 Se at 2.86 to 3.04 Å [BiSe₆ octahedron, angles 85 to 94°]", "Se1": "4 Bi (2 at 2.86, 1 at 2.94 and 1 at 3.16 Å)", "Se2": "3 Bi (1 at 2.80 and 2 at 2.86 Å)", "Se3": "5 Bi (1 at 2.96, 2 at 3.04 and 2 at 3.06 Å)"}, "shortest_distances_of_other_pairs_Å": {"Bi–Bi": 3.91}, "lowest_mixture_of_other_formulas": [{"formula": "BiSe2", "space_group": "C2/m", "share_of_atoms": 0.514, "formation_energy_eV_per_atom": -0.35, "structure_is_from": "the Materials Project"}, {"formula": "Bi8Se9", "space_group": "R-3m", "share_of_atoms": 0.486, "formation_energy_eV_per_atom": -0.383, "structure_is_from": "the Materials Project"}], "energy_above_that_mixture_meV_per_atom": -36}, "measured": ["Measured on Bi2Se3 (tetradymite, R-3m): band gap 0.27 eV (298 K).", "Measured on Bi2Se3 (rhombohedral, R-3m): band gap 0.3 eV (single crystal).", "Measured on Bi2Se3 (quintuple-layer structure, R-3m): band gap 0.3 eV (ARPES).", "Measured on Bi2Se3 (R-3m): cohesive energy 2.62 eV per atom (heats of formation).", "Measured on Bi2Se3 (hexagonal, R-3m): density 7.5 g/cm³ (298 K).", "Measured on Bi2Se3 (R-3m): density 7.27 g/cm³ (solid at its melting point).", "Measured on Bi2Se3 (R-3m): formation enthalpy -140.2 kJ/mol (298 K).", "Measured on Bi2Se3 (R-3m): formation enthalpy -33.5 kcal/mol (298 K, high-temperature calorimetry).", "Measured on Bi2Se3 (R-3m): formation enthalpy -139.95 kJ/mol.", "Measured on Bi2Se3 (R-3m): optical gap 0.29 eV (295 K, onset of interband absorption in infrared transmittance).", "Measured on Bi2Se3 (R-3m): volume 28.38 Å³/atom (diffraction)."], "structure": {"cell": {"a": 7.186, "b": 4.129, "c": 10.518, "beta": 99.43}, "sites": [["Bi", "2e", 0.1417, 0.25, 0.1412], ["Bi", "2e", 0.2668, 0.25, 0.5168], ["Se", "2e", 0.5306, 0.25, 0.3313], ["Se", "2e", 0.7614, 0.25, 0.0248], ["Se", "2e", 0.9483, 0.25, 0.6626]], "relaxed_in": "r²SCAN+rVV10", "before_relaxation": {"source": "a calculated one from the Open Quantum Materials Database", "space_group": "P2_1/m", "cell": {"a": 7.303, "b": 4.165, "c": 10.587, "beta": 99.21}, "sites": [["Bi", "2e", 0.1441, 0.25, 0.1412], ["Bi", "2e", 0.2666, 0.25, 0.5141], ["Se", "2e", 0.5297, 0.25, 0.3333], ["Se", "2e", 0.7672, 0.25, 0.0282], ["Se", "2e", 0.9458, 0.25, 0.6626]]}}, "notes_on_the_results": {"notes": ["Through its 6 Se, Bi1 shares a face with 1 Bi, edges with 4 Bi, and corners with 6 Bi (Bi–Se–Bi 128 to 137°). Through its 6 Se, Bi2 shares a face with 1 Bi, edges with 6 Bi, and corners with 6 Bi (Bi–Se–Bi 128 to 137°).", "The crystal lies 36 meV per atom above another structure of this formula, a measured one (COD 9011965) in space group R-3m. That structure has a formation energy of −0.439 eV per atom and 29.1 Å³ per atom, and is listed with 5 atoms in its primitive cell. On its own mesh of k-points, that structure's gap is 0.6 eV in r²SCAN+rVV10 (a full calculation, which looks between those k-points, may find it up to 1 eV narrower, or closed).", "No moments survive from a start with parallel spins.", "The band gap is indirect, from a point near k = (0, 0.27, 0) to Γ. The least direct gap lies at Γ. Here k is in the reciprocal axes of the conventional cell."]}, "run_times": {"relaxation_and_ground_state": ["The learned potential PET-MAD, first guess at the structure, which DFT may not use (10 atoms): 13 s on 4 vCPUs (AMD EPYC).", "r²SCAN+rVV10 single point, 2 runs (10 atoms, 36 k-points): 7 s and 23 s (spin-polarised) on 4 vCPUs (AMD EPYC).", "r²SCAN+rVV10 single point (10 atoms, 144 k-points): 10 s on 16 vCPUs (AMD EPYC).", "r²SCAN+rVV10 relaxation (10 atoms, 60 k-points, 7 steps): 14 s on 16 vCPUs (AMD EPYC).", "r²SCAN+rVV10 single point with band energies, 2 runs (10 atoms, 80 k-points): 8 s (bands at 37 k-points) and 14 s (bands at 151 k-points) on 16 vCPUs (AMD EPYC).", "r²SCAN+rVV10 single point with band energies (10 atoms, 80 k-points, bands at 10 k-points): 19 s on 4 vCPUs (AMD EPYC).", "r²SCAN+rVV10+SOC single point with band energies, 2 runs (10 atoms, 36 k-points): 16 s (bands at 13 k-points) and 16 s (with a search for the band edges over many further k-points) on 16 vCPUs (AMD EPYC).", "Together these used 25 vCPU-minutes."]}}